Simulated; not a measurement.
{"material": "amorphous Si₅₅Al₄₅ oxide", "nominal_atomic_percent": {"Al": 16.22, "O": 63.96, "Si": 19.82}, "how_its_cells_were_made": "The learned potential PET-MAD-S 1.6 cooled 6 melts of about 99 atoms (starting temperature 3900 to 4300 K) at 86 to 95 K/ps, with its pressure corrected to DFT's, to 45% of their starting temperature, and then to 300 K in a few ps. VASP, in r²SCAN+rVV10 without spin, then relaxed each glass's atoms and volume at 0 K. Springs kept the hot anions from pairing. So fast a quench leaves more disorder than a real glass has, and the composition may really crystallise or unmix.", "cell": "Number 6 of 6. One cell's values scatter about the glass's.", "atoms_in_the_cell": {"Al": 16, "O": 64, "Si": 20}, "structure": {"method": "A learned potential's quench, last relaxed in r²SCAN+rVV10 by our DFT code.", "cubic_cell_side_angstrom": 10.943, "positions_angstrom": {"Al": [[6.57, 5.16, 9.08], [3.42, 1.9, 3.6], [10.44, 2.11, 10.62], [2.18, 8.72, 5.51], [10.59, 4.47, 3.59], [6.64, 8.1, 2.77], [8.53, 5.2, 7.08], [5.01, 1.39, 6.07], [3.01, 9.57, 0.11], [10.11, 2.74, 5.63], [6.79, 3.85, 1.25], [1.4, 1.0, 1.53], [3.84, 6.38, 4.6], [6.22, 0.22, 3.29], [1.54, 8.7, 2.26], [9.12, 1.8, 2.55]], "O": [[4.02, 8.19, 5.13], [7.76, 4.7, 5.13], [7.51, 8.51, 1.38], [2.32, 6.02, 5.35], [4.99, 1.19, 3.96], [7.75, 2.25, 1.41], [5.19, 10.54, 6.02], [4.16, 6.3, 0.33], [2.93, 6.39, 8.83], [1.78, 1.02, 3.44], [5.6, 6.58, 9.17], [0.9, 4.55, 2.51], [1.48, 8.5, 3.93], [9.44, 3.62, 7.11], [1.64, 10.2, 1.25], [1.21, 1.63, 10.65], [7.54, 7.1, 4.01], [9.72, 2.88, 3.83], [0.81, 7.56, 1.18], [3.54, 2.53, 10.07], [9.82, 3.71, 10.74], [5.27, 7.12, 2.65], [10.51, 1.51, 1.48], [2.14, 3.84, 6.88], [8.75, 9.16, 5.01], [0.71, 5.91, 7.47], [6.08, 9.44, 3.84], [7.46, 4.92, 0.04], [3.12, 1.72, 1.66], [6.92, 4.77, 2.69], [6.34, 1.22, 10.16], [5.26, 3.12, 1.16], [3.29, 8.49, 1.64], [6.73, 4.98, 7.24], [6.02, 0.16, 1.59], [8.47, 5.36, 8.87], [9.8, 8.84, 10.87], [5.91, 2.88, 5.71], [3.16, 3.63, 3.6], [9.84, 1.62, 9.06], [3.12, 6.09, 2.83], [5.8, 3.65, 9.37], [5.18, 5.45, 5.13], [10.53, 0.08, 4.32], [9.84, 6.27, 10.92], [1.89, 8.19, 7.12], [7.44, 2.14, 8.06], [9.4, 5.61, 3.22], [3.85, 8.51, 10.0], [9.6, 9.53, 2.46], [8.36, 10.89, 0.48], [6.53, 8.23, 6.1], [1.91, 10.44, 5.68], [3.08, 10.91, 10.01], [0.69, 7.65, 9.46], [4.94, 1.55, 7.84], [8.12, 0.46, 3.48], [8.82, 6.8, 6.38], [3.31, 1.82, 5.63], [2.02, 1.54, 8.09], [0.14, 4.43, 5.3], [0.82, 1.87, 5.74], [9.31, 1.35, 6.37], [2.87, 4.21, 0.99]], "Si": [[10.8, 7.55, 10.84], [2.18, 2.26, 6.68], [9.24, 10.2, 3.89], [6.2, 4.42, 5.8], [2.5, 1.38, 9.62], [2.47, 4.56, 2.5], [1.35, 5.1, 6.22], [3.77, 2.9, 0.68], [4.17, 6.97, 9.74], [7.98, 7.82, 5.51], [9.0, 5.03, 10.4], [1.59, 7.09, 8.22], [7.91, 5.47, 3.69], [5.38, 9.13, 5.38], [8.99, 2.07, 7.77], [1.06, 0.47, 4.81], [3.99, 7.02, 1.72], [7.02, 0.88, 0.6], [6.02, 2.16, 8.84], [8.79, 9.41, 1.02]]}}, "density": {"method": "The volume that VASP's r²SCAN+rVV10 gave after the learned potential's quench.", "known_error": "It was 4% from the measured density (root mean square) in 45 oxide glasses and dense films.", "g_per_cm3": 2.56}, "thermal_conductivity": {"method": "Calculated by the harmonic theory of Allen and Feldman, in r²SCAN+rVV10 without spin, by our plane-wave PAW DFT code. That relaxed the cell's atoms again at its volume, to 0.003 eV/Å, and found its force constants by perturbation theory, at 500 eV and Γ. They were interpolated to 4×4×4 wavevectors, with the long-ranged forces of the Born charges. A mode's diffusivity sums its couplings to the others by the heat flux, and we gave that sum's delta function a Gaussian's standard deviation of 1.5 meV, which is four spacings of the lower half of the modes. The modes have Bose–Einstein statistics, and the structure is frozen at every temperature. Anharmonicity, the long free paths of sound waves, any electrons' heat and a film's interfaces are left out.", "known_error": "It usually reads low, and it failed its check on films. For about 55 bulk oxide glasses at room temperature, it gave a median 0.8 of the measured value, and 0.65 to 1.1 for eight in ten. About a quarter of those were measured as diffusivities, which we multiplied by our own heat capacities. For 19 oxide and nitride films the median was 0.8 too, but that range was 0.5 to 1.6, and it predicted the changes between one laboratory's films no better than assuming none. In–Zn and In–Ga–Zn oxides read 0.45 to 0.75, and no oxide of Hf or Zr could be checked. Other temperatures are nearly unchecked, and the cold values can be much lower still, as Si₃N₄'s was at 100 K.", "cautions": ["Some of these results are doubtful; see the notes after them."], "at_300_k_w_per_m_k": 1.02, "along_x_y_and_z_at_300_k_w_per_m_k": [0.953, 1.04, 1.08], "by_temperature_w_per_m_k": {"100 K": 0.46, "150 K": 0.672, "200 K": 0.826, "250 K": 0.94, "300 K": 1.02, "400 K": 1.14, "500 K": 1.21, "600 K": 1.25}, "notes_on_the_results": {"cautions": ["In this cell, some interpolated modes away from Γ are imaginary, and are left out."]}}, "dielectric_response": {"method": "Perturbation theory in r²SCAN+rVV10 by our DFT code, on a shifted 2×2×2 mesh, with the ions' part from the harmonic modes at Γ. One soft mode can dominate that part in a cell.", "known_error": "These weren't themselves checked against measurements. In 356 oxide cells both constants were a median 2% above those of a method in VASP, whose static constant erred by about 25% against measured oxides. That one was 1.6 to 1.8 times too high for five of nine films with much La or Zr, and only 0.4 to 0.6 of the four highest measured constants, those of Nb₂O₅, SrTa₂O₆, LaLuO₃ and a bismuth borate.", "electronic_dielectric_constant": 2.39, "static_dielectric_constant": 5.45, "mean_born_charges_e": {"Al": 2.75, "O": -1.68, "Si": 3.18}}, "run_times": ["r²SCAN+rVV10 relaxation, perturbation theory with a field and Allen–Feldman sums in our DFT code (100 atoms): 242 s on 16 vCPUs (AMD EPYC)."]}